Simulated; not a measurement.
{"material": "amorphous SiO₂ on InAs", "family": "amorphous insulators on silicon, germanium and other cubic channels", "design": {"channel": "InAs", "host": "Si", "guest": "Si", "share": 0.4, "nitrogen": 0}, "what": "one periodic stack of amorphous SiO₂ and InAs(001), with two interfaces", "formula": "In48As40O126Si57", "method": "A stack is periodic, with two abrupt interfaces on InAs(001), and has no native oxide, interlayer, hydrogen or fixed charge. Both of the channel's faces end in In. The insulator has just enough extra anions to take the electrons of the faces' cut bonds. The insulator was melted and quenched between the faces by the learned potential PET-MAD, with every mass set to 25 u, under restraints that keep the channel whole, its back bonds free of anions, the anions apart and the film unpolarised. Then r²SCAN relaxed it for up to about eight steps at one k-point, with the channel's inner planes held, and lined up the two sides by the potentials at their atoms. The insulator's edges are medians over 6 cells of the glass alone, which PET-MAD quenched and r²SCAN relaxed. They are from PBE0 with 1/ε∞ of exact exchange, in one snapshot of PET-MAD's zero-point and 300 K vibrations. The channel's edges are HSE06's at r²SCAN's lattice, with the valence edge raised as spin–orbit coupling raises r²SCAN's. The code is our DFT code, but for the channel's lattice and spin–orbit shift and the glass's ε∞, which are VASP's.", "check_against_measurements": {"summary": "This method failed its check, against internal photoemission from one group on 12 channels and photoemission from seven groups on silicon. Between channels, a change in the insulator's conduction edge over the channel's valence edge was 0.68 eV off (root mean square), where 0.5 was allowed and predicting no change gives 0.70. A change of insulator was 0.69 eV off for electrons, against 0.64, and 0.87 for holes, against 0.92. Without silica, both were about twice as far off as predicting no change. Against internal photoemission, the conduction edges of insulators other than silica lay 0.5 eV too low on silicon, on average, and 0.5 eV too high on germanium. Barriers for holes were 0.7 eV too high on average, and Al₂O₃'s and HfO₂'s on silicon 0.9 to 2.3 eV too high. Nine of the alloy channels weren't compared, SiGe among them. The channel's gap, which the barrier for electrons subtracts, is unchecked, as are the density, the permittivity and the bonds.", "properties": {}}, "caveats": ["The potential feels no long-range field, and it sets where the ions near the interface end up, and so the interface's dipole. Melting eight pairs again in r²SCAN moved their mean barriers by up to 0.7 eV, and the standard errors leave that out.", "A stack has a gap if r²SCAN gives it over 0.3 eV at its one k-point. The others are averaged in, and the mean is unsound if they are the majority.", "By our own rule, a cell is partly crystallised if its cations' strongest Bragg peak is over half a perfect crystal's. Glassy ones have 0.15 to 0.4 of it, and some lie between.", "The hybrid's gaps of these glasses can miss those of real films by about 2 eV either way. Silica's is 9.9 eV against a measured 8.9 (Afanas'ev and Stesmans, 2000)."], "this_stack": {"electron_barrier_ev": 5.226, "hole_barrier_ev": 4.368, "r2scan_gap_at_one_k_point_ev": 1.292}, "mean_of_all_stacks": {"electron_barrier_ev": 5.046, "hole_barrier_ev": 4.548, "percent_with_a_gap": 100.0}, "partly_crystallised": false, "strongest_bragg_peak_of_the_cations": 0.227, "mean_atom_of_the_channel_faces": {"bonds_to_insulator_anions": 2.438, "bonds_to_insulator_cations": 0.25, "bonds_along_the_face": 0.0, "share_with_under_four_bonds": 0.062}, "largest_force_left_ev_angstrom": 0.054, "quench_ps": 13.8, "structure_from_learned_potential": {"lattice_angstrom": [[12.219, 0.0, 0.0], [0.0, 12.219, 0.0], [0.0, 0.0, 34.489]], "sites_fractional": [["In", 0.0286, 0.0122, 0.4399], ["In", 0.2249, 0.2362, 0.4231], ["In", 0.9605, 0.4587, 0.4473], ["In", 0.2643, 0.8075, 0.4523], ["In", 0.4692, 0.9881, 0.4511], ["In", 0.7289, 0.2153, 0.4427], ["In", 0.4857, 0.5033, 0.4249], ["In", 0.7172, 0.7292, 0.4301], ["As", 0.1006, 0.3838, 0.3954], ["As", 0.3789, 0.1156, 0.3934], ["As", 0.1302, 0.871, 0.3967], ["As", 0.3552, 0.647, 0.3977], ["As", 0.6309, 0.3685, 0.3976], ["As", 0.876, 0.1196, 0.3995], ["As", 0.6124, 0.89, 0.3997], ["As", 0.873, 0.6134, 0.4005], ["In", 0.9902, 0.2453, 0.3525], ["In", 0.2495, 0.997, 0.3519], ["In", 0.9986, 0.7458, 0.355], ["In", 0.2502, 0.5043, 0.3548], ["In", 0.4995, 0.2495, 0.3533], ["In", 0.7494, 0.9993, 0.3542], ["In", 0.497, 0.7517, 0.3544], ["In", 0.7485, 0.4968, 0.3528], ["As", 0.125, 0.125, 0.31], ["As", 0.375, 0.375, 0.31], ["As", 0.125, 0.625, 0.31], ["As", 0.375, 0.875, 0.31], ["As", 0.625, 0.125, 0.31], ["As", 0.875, 0.375, 0.31], ["As", 0.625, 0.625, 0.31], ["As", 0.875, 0.875, 0.31], ["In", 0.0, 0.0, 0.2657], ["In", 0.25, 0.25, 0.2657], ["In", 0.0, 0.5, 0.2657], ["In", 0.25, 0.75, 0.2657], ["In", 0.5, 0.0, 0.2657], ["In", 0.75, 0.25, 0.2657], ["In", 0.5, 0.5, 0.2657], ["In", 0.75, 0.75, 0.2657], ["As", 0.125, 0.375, 0.2214], ["As", 0.375, 0.125, 0.2214], ["As", 0.125, 0.875, 0.2214], ["As", 0.375, 0.625, 0.2214], ["As", 0.625, 0.375, 0.2214], ["As", 0.875, 0.125, 0.2214], ["As", 0.625, 0.875, 0.2214], ["As", 0.875, 0.625, 0.2214], ["In", 0.0, 0.25, 0.1771], ["In", 0.25, 0.0, 0.1771], ["In", 0.0, 0.75, 0.1771], ["In", 0.25, 0.5, 0.1771], ["In", 0.5, 0.25, 0.1771], ["In", 0.75, 0.0, 0.1771], ["In", 0.5, 0.75, 0.1771], ["In", 0.75, 0.5, 0.1771], ["As", 0.125, 0.125, 0.1329], ["As", 0.375, 0.375, 0.1329], ["As", 0.125, 0.625, 0.1329], ["As", 0.375, 0.875, 0.1329], ["As", 0.625, 0.125, 0.1329], ["As", 0.875, 0.375, 0.1329], ["As", 0.625, 0.625, 0.1329], ["As", 0.875, 0.875, 0.1329], ["In", 0.9961, 0.0046, 0.0904], ["In", 0.2462, 0.2574, 0.0874], ["In", 0.9993, 0.5047, 0.0865], ["In", 0.2554, 0.7465, 0.0905], ["In", 0.4913, 0.0089, 0.0895], ["In", 0.7516, 0.2536, 0.0881], ["In", 0.5081, 0.4967, 0.0882], ["In", 0.7471, 0.7543, 0.0915], ["As", 0.129, 0.3885, 0.0384], ["As", 0.3657, 0.1273, 0.0447], ["As", 0.1108, 0.8607, 0.0533], ["As", 0.393, 0.6345, 0.0465], ["As", 0.6458, 0.3896, 0.0405], ["As", 0.878, 0.1318, 0.0432], ["As", 0.6255, 0.8829, 0.0499], ["As", 0.8744, 0.6456, 0.0452], ["In", 0.0212, 0.2358, 0.9983], ["In", 0.2169, 0.9815, 0.0064], ["In", 0.9615, 0.7959, 0.9968], ["In", 0.2731, 0.5188, 0.9999], ["In", 0.5015, 0.2594, 0.01], ["In", 0.7291, 0.0169, 0.0045], ["In", 0.5277, 0.7488, 0.0015], ["In", 0.7698, 0.5327, 0.994], ["O", 0.3641, 0.0345, 0.7381], ["O", 0.3527, 0.9267, 0.9805], ["O", 0.3772, 0.208, 0.8646], ["O", 0.412, 0.4595, 0.5739], ["O", 0.0899, 0.5791, 0.9258], ["Si", 0.112, 0.362, 0.8209], ["O", 0.877, 0.585, 0.5577], ["O", 0.9222, 0.735, 0.504], ["O", 0.6908, 0.611, 0.7718], ["Si", 0.3925, 0.1665, 0.8208], ["Si", 0.8215, 0.6413, 0.7735], ["Si", 0.7667, 0.3378, 0.5939], ["O", 0.1342, 0.8133, 0.6787], ["Si", 0.1006, 0.8899, 0.578], ["O", 0.7692, 0.9625, 0.7445], ["O", 0.3898, 0.573, 0.6344], ["Si", 0.5318, 0.8307, 0.8376], ["O", 0.5942, 0.6507, 0.4611], ["O", 0.5459, 0.8611, 0.9587], ["O", 0.9577, 0.9067, 0.9067], ["O", 0.5363, 0.1754, 0.5465], ["O", 0.1847, 0.9401, 0.7717], ["O", 0.6741, 0.2458, 0.5995], ["Si", 0.2188, 0.105, 0.5819], ["O", 0.3596, 0.3874, 0.9035], ["Si", 0.8365, 0.9251, 0.9241], ["O", 0.9242, 0.7605, 0.6747], ["Si", 0.4252, 0.0802, 0.6397], ["Si", 0.9301, 0.6365, 0.691], ["Si", 0.6025, 0.7521, 0.5654], ["O", 0.2247, 0.4223, 0.6147], ["Si", 0.3901, 0.7324, 0.8909], ["O", 0.683, 0.6969, 0.7013], ["O", 0.126, 0.7409, 0.7501], ["O", 0.4485, 0.6094, 0.5114], ["Si", 0.7555, 0.9388, 0.5752], ["O", 0.921, 0.5726, 0.8841], ["O", 0.5257, 0.9437, 0.8641], ["O", 0.4352, 0.8009, 0.4651], ["Si", 0.2734, 0.0967, 0.4908], ["Si", 0.8432, 0.2151, 0.7413], ["O", 0.0161, 0.2037, 0.9395], ["Si", 0.4126, 0.7193, 0.7097], ["O", 0.0151, 0.2698, 0.8216], ["O", 0.6362, 0.166, 0.8965], ["O", 0.6281, 0.6213, 0.9709], ["Si", 0.156, 0.7061, 0.706], ["O", 0.4053, 0.3699, 0.6484], ["Si", 0.705, 0.59, 0.6722], ["O", 0.9117, 0.1502, 0.6426], ["O", 0.0348, 0.8125, 0.8128], ["O", 0.5574, 0.4678, 0.9231], ["O", 0.833, 0.3143, 0.5529], ["Si", 0.8693, 0.0266, 0.6485], ["O", 0.4166, 0.9703, 0.6659], ["O", 0.2037, 0.7171, 0.4951], ["Si", 0.495, 0.6531, 0.6323], ["Si", 0.1605, 0.3085, 0.6267], ["O", 0.8526, 0.7659, 0.856], ["O", 0.228, 0.251, 0.6613], ["O", 0.8454, 0.9653, 0.6079], ["O", 0.0258, 0.9037, 0.5394], ["O", 0.8384, 0.9209, 0.9717], ["Si", 0.93, 0.5101, 0.8436], ["O", 0.2983, 0.9707, 0.4709], ["O", 0.5541, 0.9061, 0.7982], ["O", 0.8924, 0.493, 0.9553], ["Si", 0.0793, 0.907, 0.9254], ["O", 0.8278, 0.1967, 0.8541], ["Si", 0.1329, 0.142, 0.936], ["O", 0.8993, 0.2796, 0.7045], ["Si", 0.9018, 0.8248, 0.818], ["Si", 0.2658, 0.2797, 0.7606], ["O", 0.4898, 0.6378, 0.7363], ["O", 0.4162, 0.1089, 0.4933], ["O", 0.8326, 0.2872, 0.7807], ["O", 0.6681, 0.8459, 0.5885], ["O", 0.8777, 0.5799, 0.809], ["O", 0.2736, 0.2456, 0.4837], ["O", 0.2074, 0.8192, 0.565], ["Si", 0.1859, 0.6723, 0.9262], ["O", 0.0394, 0.327, 0.6442], ["O", 0.9191, 0.1115, 0.7542], ["O", 0.1637, 0.129, 0.9826], ["O", 0.7173, 0.4596, 0.588], ["O", 0.4242, 0.1754, 0.6729], ["O", 0.6838, 0.264, 0.4994], ["Si", 0.7364, 0.7462, 0.8782], ["Si", 0.8877, 0.9854, 0.7639], ["O", 0.072, 0.6606, 0.5524], ["O", 0.4889, 0.6673, 0.9129], ["O", 0.2258, 0.2204, 0.9173], ["Si", 0.5075, 0.7138, 0.4901], ["O", 0.4695, 0.7338, 0.6678], ["O", 0.6496, 0.5055, 0.7046], ["O", 0.8359, 0.574, 0.6638], ["O", 0.9871, 0.9105, 0.7471], ["O", 0.8614, 0.3355, 0.4722], ["O", 0.724, 0.1666, 0.728], ["O", 0.1387, 0.023, 0.9139], ["Si", 0.4362, 0.924, 0.9448], ["O", 0.2861, 0.6751, 0.7062], ["O", 0.2786, 0.6154, 0.5572], ["Si", 0.9225, 0.8664, 0.5131], ["O", 0.3659, 0.2658, 0.7914], ["O", 0.7008, 0.63, 0.899], ["Si", 0.4472, 0.9627, 0.712], ["Si", 0.9232, 0.2747, 0.6578], ["O", 0.9189, 0.9324, 0.4733], ["Si", 0.6201, 0.6134, 0.7322], ["O", 0.0004, 0.532, 0.4965], ["Si", 0.5318, 0.189, 0.4999], ["O", 0.5616, 0.7936, 0.5229], ["O", 0.6413, 0.7623, 0.8462], ["O", 0.6949, 0.0516, 0.5653], ["O", 0.7417, 0.4752, 0.5133], ["Si", 0.7527, 0.5434, 0.554], ["O", 0.1361, 0.0082, 0.5947], ["O", 0.8351, 0.3446, 0.6334], ["O", 0.4823, 0.3116, 0.491], ["O", 0.6273, 0.1302, 0.9758], ["O", 0.6185, 0.6007, 0.6365], ["O", 0.8002, 0.0452, 0.9088], ["O", 0.2374, 0.0895, 0.536], ["O", 0.3573, 0.3891, 0.4368], ["O", 0.2059, 0.1606, 0.7552], ["Si", 0.9684, 0.6255, 0.5265], ["Si", 0.5746, 0.0137, 0.8271], ["O", 0.5946, 0.1164, 0.465], ["O", 0.2419, 0.6582, 0.9684], ["O", 0.8579, 0.3995, 0.8457], ["O", 0.2031, 0.3363, 0.8536], ["O", 0.4979, 0.7161, 0.5911], ["Si", 0.3662, 0.5345, 0.538], ["O", 0.0713, 0.9108, 0.9723], ["O", 0.3143, 0.446, 0.5086], ["Si", 0.0858, 0.8518, 0.7709], ["O", 0.4269, 0.7537, 0.8456], ["O", 0.5401, 0.0855, 0.6167], ["O", 0.4701, 0.0495, 0.9308], ["O", 0.8876, 0.612, 0.7344], ["O", 0.4224, 0.8403, 0.7278], ["O", 0.6744, 0.6469, 0.5545], ["O", 0.1535, 0.111, 0.4619], ["Si", 0.1924, 0.705, 0.5409], ["Si", 0.7435, 0.1139, 0.8743], ["Si", 0.5945, 0.5973, 0.9253], ["O", 0.5726, 0.0067, 0.7163], ["Si", 0.8822, 0.2842, 0.8249], ["O", 0.1402, 0.7941, 0.9148], ["O", 0.7417, 0.841, 0.9105], ["O", 0.7549, 0.0241, 0.6724], ["Si", 0.7002, 0.0393, 0.715], ["Si", 0.2881, 0.2884, 0.8845], ["O", 0.0338, 0.8288, 0.6121], ["Si", 0.348, 0.2818, 0.6774], ["O", 0.5001, 0.2633, 0.9439], ["Si", 0.0174, 0.8428, 0.6583], ["O", 0.0648, 0.6128, 0.6917], ["O", 0.8365, 0.7697, 0.7818], ["Si", 0.2631, 0.045, 0.7682], ["O", 0.0551, 0.4783, 0.8309], ["O", 0.8109, 0.8915, 0.5367], ["Si", 0.6108, 0.1406, 0.5825], ["O", 0.2816, 0.6572, 0.8931], ["O", 0.3117, 0.0646, 0.8116], ["O", 0.6988, 0.0432, 0.8378], ["O", 0.8821, 0.9556, 0.8103], ["Si", 0.4545, 0.3904, 0.9359], ["O", 0.5165, 0.1253, 0.8143], ["O", 0.3256, 0.323, 0.7214], ["O", 0.1633, 0.224, 0.5902], ["O", 0.9719, 0.964, 0.6679], ["Si", 0.562, 0.1434, 0.9346], ["Si", 0.7823, 0.3479, 0.5104], ["O", 0.925, 0.7049, 0.9479], ["Si", 0.3552, 0.4554, 0.6171], ["O", 0.3299, 0.0928, 0.6075], ["Si", 0.3581, 0.3484, 0.4815], ["Si", 0.955, 0.5867, 0.9297], ["O", 0.4041, 0.417, 0.9784], ["O", 0.3762, 0.8507, 0.911], ["O", 0.1751, 0.3624, 0.779]]}, "structure_after_r2scan": {"lattice_angstrom": [[12.219, 0.0, 0.0], [0.0, 12.219, 0.0], [0.0, 0.0, 34.489]], "sites_fractional": [["In", 0.0276, 0.0033, 0.4416], ["In", 0.2222, 0.2298, 0.4249], ["In", 0.9542, 0.4493, 0.4495], ["In", 0.2635, 0.8004, 0.4547], ["In", 0.4697, 0.9845, 0.4514], ["In", 0.7263, 0.2108, 0.4431], ["In", 0.4854, 0.4959, 0.4271], ["In", 0.7183, 0.7244, 0.4322], ["As", 0.0983, 0.3785, 0.3974], ["As", 0.3768, 0.1124, 0.3942], ["As", 0.1322, 0.8654, 0.3978], ["As", 0.3535, 0.6388, 0.3991], ["As", 0.6301, 0.3642, 0.3982], ["As", 0.8757, 0.1132, 0.401], ["As", 0.6105, 0.8829, 0.4007], ["As", 0.8731, 0.6091, 0.4022], ["In", 0.9881, 0.2424, 0.3535], ["In", 0.247, 0.9943, 0.3525], ["In", 0.9975, 0.7443, 0.3559], ["In", 0.2472, 0.5002, 0.3553], ["In", 0.4967, 0.2471, 0.3537], ["In", 0.7469, 0.9956, 0.355], ["In", 0.4927, 0.7463, 0.3551], ["In", 0.7476, 0.4956, 0.3536], ["As", 0.125, 0.125, 0.31], ["As", 0.375, 0.375, 0.31], ["As", 0.125, 0.625, 0.31], ["As", 0.375, 0.875, 0.31], ["As", 0.625, 0.125, 0.31], ["As", 0.875, 0.375, 0.31], ["As", 0.625, 0.625, 0.31], ["As", 0.875, 0.875, 0.31], ["In", 0.0, 0.0, 0.2657], ["In", 0.25, 0.25, 0.2657], ["In", 0.0, 0.5, 0.2657], ["In", 0.25, 0.75, 0.2657], ["In", 0.5, 0.0, 0.2657], ["In", 0.75, 0.25, 0.2657], ["In", 0.5, 0.5, 0.2657], ["In", 0.75, 0.75, 0.2657], ["As", 0.125, 0.375, 0.2214], ["As", 0.375, 0.125, 0.2214], ["As", 0.125, 0.875, 0.2214], ["As", 0.375, 0.625, 0.2214], ["As", 0.625, 0.375, 0.2214], ["As", 0.875, 0.125, 0.2214], ["As", 0.625, 0.875, 0.2214], ["As", 0.875, 0.625, 0.2214], ["In", 0.0, 0.25, 0.1771], ["In", 0.25, 0.0, 0.1771], ["In", 0.0, 0.75, 0.1771], ["In", 0.25, 0.5, 0.1771], ["In", 0.5, 0.25, 0.1771], ["In", 0.75, 0.0, 0.1771], ["In", 0.5, 0.75, 0.1771], ["In", 0.75, 0.5, 0.1771], ["As", 0.125, 0.125, 0.1329], ["As", 0.375, 0.375, 0.1329], ["As", 0.125, 0.625, 0.1329], ["As", 0.375, 0.875, 0.1329], ["As", 0.625, 0.125, 0.1329], ["As", 0.875, 0.375, 0.1329], ["As", 0.625, 0.625, 0.1329], ["As", 0.875, 0.875, 0.1329], ["In", 0.9967, 0.0037, 0.0898], ["In", 0.2497, 0.2534, 0.0866], ["In", 0.0025, 0.5003, 0.0862], ["In", 0.2568, 0.7447, 0.0899], ["In", 0.4923, 0.0074, 0.0888], ["In", 0.7527, 0.2516, 0.0874], ["In", 0.5093, 0.495, 0.0876], ["In", 0.7497, 0.7515, 0.0909], ["As", 0.1306, 0.3828, 0.0372], ["As", 0.3639, 0.1199, 0.0427], ["As", 0.1076, 0.8552, 0.0534], ["As", 0.3944, 0.6327, 0.0452], ["As", 0.6458, 0.3856, 0.0394], ["As", 0.8783, 0.1289, 0.0415], ["As", 0.626, 0.8788, 0.0492], ["As", 0.8776, 0.6396, 0.0451], ["In", 0.022, 0.2312, 0.9961], ["In", 0.2165, 0.968, 0.0046], ["In", 0.9641, 0.785, 0.9953], ["In", 0.274, 0.5144, 0.9993], ["In", 0.5025, 0.252, 0.0097], ["In", 0.7316, 0.0097, 0.0032], ["In", 0.5297, 0.7455, 1.0], ["In", 0.7736, 0.5254, 0.9936], ["O", 0.3702, 0.0184, 0.7412], ["O", 0.3577, 0.9155, 0.9808], ["O", 0.3799, 0.199, 0.8649], ["O", 0.4093, 0.4456, 0.5736], ["O", 0.0925, 0.5667, 0.9245], ["Si", 0.112, 0.3458, 0.8206], ["O", 0.8773, 0.565, 0.5621], ["O", 0.9151, 0.7165, 0.5087], ["O", 0.6876, 0.5967, 0.7717], ["Si", 0.393, 0.1541, 0.8214], ["Si", 0.8192, 0.6225, 0.7737], ["Si", 0.76, 0.3237, 0.5962], ["O", 0.1307, 0.8016, 0.6811], ["Si", 0.0957, 0.876, 0.5802], ["O", 0.7739, 0.9417, 0.7422], ["O", 0.388, 0.56, 0.6338], ["Si", 0.5358, 0.8175, 0.8379], ["O", 0.5935, 0.6393, 0.4609], ["O", 0.5502, 0.8568, 0.9568], ["O", 0.9574, 0.8962, 0.9058], ["O", 0.5329, 0.1664, 0.548], ["O", 0.1885, 0.9235, 0.7731], ["O", 0.6676, 0.232, 0.6029], ["Si", 0.2151, 0.0909, 0.5828], ["O", 0.3579, 0.3787, 0.9035], ["Si", 0.8369, 0.9112, 0.9241], ["O", 0.9212, 0.749, 0.6779], ["Si", 0.4212, 0.0648, 0.6409], ["Si", 0.9272, 0.6226, 0.6916], ["Si", 0.6025, 0.7412, 0.5659], ["O", 0.2223, 0.4095, 0.6148], ["Si", 0.3918, 0.722, 0.891], ["O", 0.6797, 0.6844, 0.7015], ["O", 0.1286, 0.7232, 0.7514], ["O", 0.4502, 0.5945, 0.5116], ["Si", 0.7539, 0.9293, 0.5746], ["O", 0.9207, 0.5539, 0.8842], ["O", 0.53, 0.9297, 0.8649], ["O", 0.4328, 0.7873, 0.4664], ["Si", 0.2745, 0.0894, 0.4922], ["Si", 0.844, 0.1961, 0.7417], ["O", 0.0175, 0.1954, 0.9375], ["Si", 0.4098, 0.7037, 0.7095], ["O", 0.0172, 0.2517, 0.8219], ["O", 0.6365, 0.1554, 0.8961], ["O", 0.6304, 0.6133, 0.9708], ["Si", 0.1539, 0.6913, 0.7067], ["O", 0.4032, 0.3568, 0.6482], ["Si", 0.7023, 0.579, 0.6719], ["O", 0.9093, 0.1372, 0.6415], ["O", 0.0372, 0.7974, 0.8136], ["O", 0.5565, 0.4587, 0.9234], ["O", 0.825, 0.2998, 0.555], ["Si", 0.8673, 0.0136, 0.6477], ["O", 0.4132, 0.956, 0.6677], ["O", 0.1951, 0.712, 0.497], ["Si", 0.4918, 0.6418, 0.6319], ["Si", 0.158, 0.2959, 0.627], ["O", 0.8562, 0.7487, 0.856], ["O", 0.2256, 0.24, 0.6618], ["O", 0.8459, 0.9522, 0.607], ["O", 0.0211, 0.8865, 0.5415], ["O", 0.8413, 0.9082, 0.9716], ["Si", 0.9283, 0.4913, 0.8436], ["O", 0.3014, 0.9636, 0.4719], ["O", 0.5555, 0.893, 0.7986], ["O", 0.8993, 0.4796, 0.9567], ["Si", 0.0809, 0.8954, 0.923], ["O", 0.8326, 0.1779, 0.8553], ["Si", 0.133, 0.131, 0.9348], ["O", 0.8993, 0.2615, 0.705], ["Si", 0.9038, 0.8074, 0.8177], ["Si", 0.2665, 0.264, 0.7604], ["O", 0.4872, 0.6212, 0.7355], ["O", 0.4167, 0.1046, 0.4937], ["O", 0.8336, 0.2669, 0.7814], ["O", 0.6667, 0.837, 0.5885], ["O", 0.8711, 0.5592, 0.8096], ["O", 0.2716, 0.2372, 0.4858], ["O", 0.2033, 0.8061, 0.5681], ["Si", 0.1861, 0.6622, 0.9244], ["O", 0.0367, 0.3135, 0.6445], ["O", 0.9208, 0.0925, 0.7538], ["O", 0.1594, 0.1159, 0.9817], ["O", 0.7101, 0.4453, 0.5903], ["O", 0.4214, 0.1617, 0.6734], ["O", 0.6754, 0.2555, 0.5013], ["Si", 0.7399, 0.7306, 0.878], ["Si", 0.8901, 0.9662, 0.763], ["O", 0.0718, 0.6436, 0.5551], ["O", 0.49, 0.6595, 0.9144], ["O", 0.229, 0.2093, 0.9181], ["Si", 0.507, 0.7009, 0.4904], ["O", 0.4654, 0.7216, 0.6675], ["O", 0.649, 0.4926, 0.704], ["O", 0.8332, 0.5643, 0.6633], ["O", 0.9917, 0.8924, 0.7474], ["O", 0.8536, 0.3243, 0.4741], ["O", 0.7247, 0.1467, 0.729], ["O", 0.1388, 0.0126, 0.9122], ["Si", 0.4376, 0.916, 0.9437], ["O", 0.2836, 0.6596, 0.7055], ["O", 0.2807, 0.6076, 0.5577], ["Si", 0.9203, 0.8493, 0.5142], ["O", 0.3663, 0.251, 0.7913], ["O", 0.7016, 0.6153, 0.8987], ["Si", 0.4478, 0.9458, 0.7133], ["Si", 0.9211, 0.2602, 0.6581], ["O", 0.9249, 0.9063, 0.4726], ["Si", 0.6179, 0.5988, 0.7319], ["O", 0.9964, 0.5149, 0.4998], ["Si", 0.5335, 0.1857, 0.5014], ["O", 0.5642, 0.7795, 0.5229], ["O", 0.6453, 0.7492, 0.8461], ["O", 0.6931, 0.043, 0.5661], ["O", 0.7385, 0.4647, 0.5159], ["Si", 0.7511, 0.5299, 0.5572], ["O", 0.1294, 0.9963, 0.5954], ["O", 0.8311, 0.3314, 0.6352], ["O", 0.4795, 0.3075, 0.4935], ["O", 0.6251, 0.1215, 0.9755], ["O", 0.6155, 0.5908, 0.6365], ["O", 0.795, 0.0304, 0.9101], ["O", 0.2384, 0.0759, 0.5373], ["O", 0.3565, 0.3788, 0.4379], ["O", 0.2085, 0.1438, 0.7551], ["Si", 0.9662, 0.6079, 0.5303], ["Si", 0.5756, 0.0003, 0.8275], ["O", 0.5935, 0.1121, 0.4653], ["O", 0.2393, 0.6533, 0.9673], ["O", 0.8587, 0.3795, 0.8464], ["O", 0.2027, 0.3222, 0.8536], ["O", 0.4961, 0.7063, 0.591], ["Si", 0.3646, 0.5237, 0.5383], ["O", 0.0774, 0.8944, 0.9699], ["O", 0.3075, 0.4392, 0.5087], ["Si", 0.0899, 0.8352, 0.7719], ["O", 0.4308, 0.7408, 0.8459], ["O", 0.5347, 0.0686, 0.6171], ["O", 0.4672, 0.0424, 0.9299], ["O", 0.8845, 0.5917, 0.7345], ["O", 0.4203, 0.8234, 0.7286], ["O", 0.6775, 0.6367, 0.5574], ["O", 0.1535, 0.1017, 0.4637], ["Si", 0.1895, 0.694, 0.5428], ["Si", 0.7431, 0.0998, 0.8747], ["Si", 0.5954, 0.587, 0.9256], ["O", 0.5743, 0.9869, 0.7168], ["Si", 0.8845, 0.265, 0.8254], ["O", 0.1392, 0.782, 0.9108], ["O", 0.7449, 0.8243, 0.9107], ["O", 0.7521, 0.011, 0.671], ["Si", 0.7015, 0.0207, 0.7145], ["Si", 0.289, 0.2776, 0.8846], ["O", 0.0301, 0.8147, 0.6146], ["Si", 0.3465, 0.269, 0.6774], ["O", 0.5003, 0.2553, 0.9433], ["Si", 0.0139, 0.8307, 0.6607], ["O", 0.0619, 0.5994, 0.6922], ["O", 0.8395, 0.7502, 0.7818], ["Si", 0.2657, 0.0297, 0.7696], ["O", 0.0529, 0.4616, 0.83], ["O", 0.8072, 0.8854, 0.5351], ["Si", 0.6059, 0.1281, 0.5839], ["O", 0.2845, 0.6452, 0.8925], ["O", 0.3104, 0.0527, 0.8134], ["O", 0.7001, 0.0297, 0.8379], ["O", 0.8813, 0.9373, 0.8094], ["Si", 0.4533, 0.3816, 0.9358], ["O", 0.5167, 0.1117, 0.8153], ["O", 0.3255, 0.3099, 0.7215], ["O", 0.1607, 0.2105, 0.5909], ["O", 0.9676, 0.9522, 0.6692], ["Si", 0.5607, 0.135, 0.9341], ["Si", 0.7755, 0.3367, 0.5127], ["O", 0.9262, 0.6905, 0.947], ["Si", 0.3529, 0.4422, 0.6169], ["O", 0.3237, 0.0767, 0.6095], ["Si", 0.3553, 0.3405, 0.4828], ["Si", 0.9579, 0.572, 0.9292], ["O", 0.4036, 0.4089, 0.9783], ["O", 0.3755, 0.8406, 0.9109], ["O", 0.1748, 0.3457, 0.7788]]}, "definitions": "The barrier for holes is the channel's valence edge less the insulator's, and that for electrons is the insulator's conduction edge less the channel's. By our own rule, the glass's valence edge passes over one filled level for every 20 anions, which in oxides usually puts it 0.2 to 0.7 eV under the highest, and with nitrogen can put it further. Its conduction edge passes over up to as many empty levels that are spread over fewer than ten atoms.", "run_times": ["r²SCAN and HSE06 on the channel's crystal in our DFT code (8 atoms): 52 s on 16 vCPUs (AMD EPYC).", "melt, quench and vibrations of the glass with PET-MAD, 6 runs (117 atoms): 2,438 to 2,602 s each on 4 vCPUs (AMD EPYC).", "r²SCAN relaxation of the glass in our DFT code, 6 runs (117 atoms): 114 to 294 s each on 16 vCPUs (AMD EPYC, Intel Xeon).", "levels of the glass in our DFT code, once with HSE06 and twice with dielectric-dependent PBE0, 6 runs (117 atoms): 205 to 374 s each on 16 vCPUs (AMD EPYC, Intel Xeon).", "melt and quench of the insulator on the channel with PET-MAD, 10 runs (271 atoms): 592 to 1,949 s each on 16 vCPUs (AMD EPYC, Intel Xeon).", "r²SCAN relaxation of the stack in our DFT code, 10 runs (271 atoms): 234 to 738 s each on 16 vCPUs (AMD EPYC, Intel Xeon)."]}